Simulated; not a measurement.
{"material": "amorphous Al₂Si₂O₇ on Si", "family": "amorphous insulators on silicon, germanium and other cubic channels", "design": {"channel": "Si", "host": "Si", "guest": "Al", "share": 0.5, "nitrogen": 0}, "what": "one periodic stack of amorphous Al₂Si₂O₇ and Si(001), with two interfaces", "formula": "Al24O100Si112", "method": "A stack is periodic, with two abrupt interfaces on Si(001), and has no native oxide, interlayer, hydrogen or fixed charge. The insulator has just enough extra anions to take the electrons of the faces' cut bonds. The insulator was melted and quenched between the faces by the learned potential PET-MAD, with every mass set to 25 u, under restraints that keep the channel whole, its back bonds free of anions, the anions apart and the film unpolarised. Then r²SCAN relaxed it for up to about eight steps at one k-point, with the channel's inner planes held, and lined up the two sides by the potentials at their atoms. The insulator's edges are medians over 6 cells of the glass alone, which PET-MAD quenched and r²SCAN relaxed. They are from PBE0 with 1/ε∞ of exact exchange, in one snapshot of PET-MAD's zero-point and 300 K vibrations. The channel's edges are HSE06's at r²SCAN's lattice, with the valence edge raised as spin–orbit coupling raises r²SCAN's. The code is our DFT code, but for the channel's lattice and spin–orbit shift and the glass's ε∞, which are VASP's.", "check_against_measurements": {"summary": "This method failed its check, against internal photoemission from one group on 12 channels and photoemission from seven groups on silicon. Between channels, a change in the insulator's conduction edge over the channel's valence edge was 0.68 eV off (root mean square), where 0.5 was allowed and predicting no change gives 0.70. A change of insulator was 0.69 eV off for electrons, against 0.64, and 0.87 for holes, against 0.92. Without silica, both were about twice as far off as predicting no change. Against internal photoemission, the conduction edges of insulators other than silica lay 0.5 eV too low on silicon, on average, and 0.5 eV too high on germanium. Barriers for holes were 0.7 eV too high on average, and Al₂O₃'s and HfO₂'s on silicon 0.9 to 2.3 eV too high. Nine of the alloy channels weren't compared, SiGe among them. The channel's gap, which the barrier for electrons subtracts, is unchecked, as are the density, the permittivity and the bonds.", "properties": {}}, "caveats": ["The potential feels no long-range field, and it sets where the ions near the interface end up, and so the interface's dipole. Melting eight pairs again in r²SCAN moved their mean barriers by up to 0.7 eV, and the standard errors leave that out.", "A stack has a gap if r²SCAN gives it over 0.3 eV at its one k-point. The others are averaged in, and the mean is unsound if they are the majority.", "By our own rule, a cell is partly crystallised if its cations' strongest Bragg peak is over half a perfect crystal's. Glassy ones have 0.15 to 0.4 of it, and some lie between.", "The hybrid's gaps of these glasses can miss those of real films by about 2 eV either way. Silica's is 9.9 eV against a measured 8.9 (Afanas'ev and Stesmans, 2000)."], "against_photoemission": "This very pair wasn't compared. In the check's Al₂O₃ on Si, the insulator's conduction edge over the channel's valence edge is 1.37 eV below the median of 4 series of measurements (whose values span 0.6 eV), and the barrier for holes is 1.87 eV above the median of 6 series of measurements (whose values span 1.0 eV). In the check's Al₂Hf₂O₇ on Si, the insulator's conduction edge over the channel's valence edge is 0.76 eV below one group's measured value, and the barrier for holes is 1.77 eV above one group's measured value. In the check's AlLaO₃ on Si, the insulator's conduction edge over the channel's valence edge is within 0.1 eV of one group's measured value, and the barrier for holes is 0.36 eV above what follows from that group's gap of the insulator. In the check's Si₀.₆Hf₀.₄O₂ on Si, the insulator's conduction edge over the channel's valence edge is 0.28 eV above one group's measured value, and the barrier for holes is 1.22 eV above one group's measured value. In the check's SiO₂ on Si, the insulator's conduction edge over the channel's valence edge is 0.11 eV below the median of 3 series of measurements (whose values span 0.2 eV), and the barrier for holes is 1.13 eV above the median of 5 series of measurements (whose values span 0.5 eV). This design may miss by another amount.", "this_stack": {"electron_barrier_ev": 2.741, "hole_barrier_ev": 4.697, "r2scan_gap_at_one_k_point_ev": 0.68}, "mean_of_all_stacks": {"electron_barrier_ev": 2.239, "hole_barrier_ev": 5.199, "percent_with_a_gap": 80.0}, "partly_crystallised": false, "strongest_bragg_peak_of_the_cations": 0.273, "mean_atom_of_the_channel_faces": {"bonds_to_insulator_anions": 1.938, "bonds_to_insulator_cations": 0.0, "bonds_along_the_face": 0.0, "share_with_under_four_bonds": 0.125}, "largest_force_left_ev_angstrom": 0.057, "quench_ps": 13.8, "structure_from_learned_potential": {"lattice_angstrom": [[10.88, 0.0, 0.0], [0.0, 10.88, 0.0], [0.0, 0.0, 33.051]], "sites_fractional": [["Si", 0.9448, 0.9675, 0.4137], ["Si", 0.2892, 0.2314, 0.4233], ["Si", 0.0347, 0.5317, 0.4063], ["Si", 0.2312, 0.7457, 0.4125], ["Si", 0.5203, 0.0129, 0.4066], ["Si", 0.7131, 0.2312, 0.4103], ["Si", 0.4532, 0.469, 0.4038], ["Si", 0.7991, 0.7687, 0.4173], ["Si", 0.1168, 0.3891, 0.3625], ["Si", 0.3702, 0.1204, 0.3682], ["Si", 0.1133, 0.8835, 0.3738], ["Si", 0.3673, 0.6338, 0.3691], ["Si", 0.6129, 0.3722, 0.3681], ["Si", 0.8625, 0.1218, 0.3712], ["Si", 0.6379, 0.8633, 0.3736], ["Si", 0.881, 0.6305, 0.3691], ["Si", 0.9957, 0.2441, 0.33], ["Si", 0.2431, 0.9969, 0.3297], ["Si", 0.0029, 0.755, 0.3287], ["Si", 0.2533, 0.5046, 0.3265], ["Si", 0.4949, 0.2453, 0.3272], ["Si", 0.7469, 0.995, 0.3289], ["Si", 0.5044, 0.7502, 0.3304], ["Si", 0.7482, 0.5006, 0.3306], ["Si", 0.125, 0.125, 0.288], ["Si", 0.375, 0.375, 0.288], ["Si", 0.125, 0.625, 0.288], ["Si", 0.375, 0.875, 0.288], ["Si", 0.625, 0.125, 0.288], ["Si", 0.875, 0.375, 0.288], ["Si", 0.625, 0.625, 0.288], ["Si", 0.875, 0.875, 0.288], ["Si", 0.0, 0.0, 0.2469], ["Si", 0.25, 0.25, 0.2469], ["Si", 0.0, 0.5, 0.2469], ["Si", 0.25, 0.75, 0.2469], ["Si", 0.5, 0.0, 0.2469], ["Si", 0.75, 0.25, 0.2469], ["Si", 0.5, 0.5, 0.2469], ["Si", 0.75, 0.75, 0.2469], ["Si", 0.125, 0.375, 0.2057], ["Si", 0.375, 0.125, 0.2057], ["Si", 0.125, 0.875, 0.2057], ["Si", 0.375, 0.625, 0.2057], ["Si", 0.625, 0.375, 0.2057], ["Si", 0.875, 0.125, 0.2057], ["Si", 0.625, 0.875, 0.2057], ["Si", 0.875, 0.625, 0.2057], ["Si", 0.0, 0.25, 0.1646], ["Si", 0.25, 0.0, 0.1646], ["Si", 0.0, 0.75, 0.1646], ["Si", 0.25, 0.5, 0.1646], ["Si", 0.5, 0.25, 0.1646], ["Si", 0.75, 0.0, 0.1646], ["Si", 0.5, 0.75, 0.1646], ["Si", 0.75, 0.5, 0.1646], ["Si", 0.125, 0.125, 0.1234], ["Si", 0.375, 0.375, 0.1234], ["Si", 0.125, 0.625, 0.1234], ["Si", 0.375, 0.875, 0.1234], ["Si", 0.625, 0.125, 0.1234], ["Si", 0.875, 0.375, 0.1234], ["Si", 0.625, 0.625, 0.1234], ["Si", 0.875, 0.875, 0.1234], ["Si", 0.9968, 0.0043, 0.0787], ["Si", 0.2494, 0.2474, 0.0825], ["Si", 0.9977, 0.5008, 0.086], ["Si", 0.2507, 0.7515, 0.0817], ["Si", 0.5005, 0.9978, 0.0824], ["Si", 0.7498, 0.2516, 0.0793], ["Si", 0.5032, 0.4997, 0.0807], ["Si", 0.748, 0.7535, 0.0805], ["Si", 0.1263, 0.385, 0.0462], ["Si", 0.363, 0.1094, 0.042], ["Si", 0.1269, 0.8763, 0.0391], ["Si", 0.3802, 0.6279, 0.0402], ["Si", 0.6207, 0.375, 0.0359], ["Si", 0.8778, 0.1352, 0.0335], ["Si", 0.6284, 0.8861, 0.0375], ["Si", 0.8709, 0.6129, 0.044], ["Si", 0.0053, 0.2879, 0.9983], ["Si", 0.2717, 0.9658, 0.9923], ["Si", 0.0201, 0.7171, 0.0079], ["Si", 0.2285, 0.5234, 0.0029], ["Si", 0.4835, 0.2324, 0.0022], ["Si", 0.7099, 0.0488, 0.9934], ["Si", 0.4871, 0.7702, 0.9994], ["Si", 0.7809, 0.4745, 0.9958], ["O", 0.6389, 0.9822, 0.6486], ["Al", 0.5114, 0.7545, 0.7108], ["Al", 0.072, 0.5521, 0.776], ["O", 0.6057, 0.1159, 0.8655], ["Al", 0.4139, 0.0096, 0.5639], ["Si", 0.6613, 0.6576, 0.932], ["Al", 0.264, 0.4974, 0.6067], ["O", 0.1238, 0.8329, 0.6362], ["O", 0.574, 0.8215, 0.7609], ["O", 0.3729, 0.1653, 0.5513], ["O", 0.8936, 0.3808, 0.9821], ["O", 0.3119, 0.0659, 0.8619], ["Si", 0.8422, 0.7497, 0.5808], ["O", 0.573, 0.8034, 0.5996], ["O", 0.9683, 0.2731, 0.4944], ["O", 0.377, 0.4023, 0.632], ["Al", 0.0614, 0.9395, 0.6668], ["Al", 0.981, 0.3162, 0.707], ["Si", 0.6544, 0.9272, 0.6041], ["O", 0.5879, 0.0413, 0.5741], ["O", 0.3819, 0.8659, 0.9836], ["Si", 0.6612, 0.5925, 0.8443], ["Al", 0.1109, 0.8189, 0.8267], ["Si", 0.1029, 0.7037, 0.6143], ["O", 0.6433, 0.3935, 0.6656], ["O", 0.6045, 0.6179, 0.8887], ["Al", 0.7524, 0.3688, 0.6996], ["Al", 0.327, 0.9322, 0.827], ["Al", 0.5982, 0.9859, 0.7725], ["Si", 0.1205, 0.2766, 0.632], ["O", 0.1377, 0.2195, 0.4329], ["O", 0.2576, 0.3345, 0.4938], ["O", 0.1553, 0.4227, 0.7597], ["O", 0.7627, 0.162, 0.6114], ["O", 0.9355, 0.4945, 0.799], ["O", 0.9822, 0.4644, 0.4447], ["Al", 0.9646, 0.5986, 0.6845], ["O", 0.1254, 0.5105, 0.5192], ["O", 0.4998, 0.7431, 0.4832], ["O", 0.9309, 0.0207, 0.6546], ["O", 0.2037, 0.0221, 0.681], ["O", 0.2108, 0.8643, 0.8651], ["Al", 0.8554, 0.3582, 0.7856], ["Si", 0.7975, 0.3629, 0.8687], ["O", 0.9768, 0.6854, 0.8893], ["O", 0.2278, 0.6474, 0.5948], ["O", 0.3394, 0.3727, 0.4139], ["O", 0.2536, 0.2887, 0.9009], ["O", 0.3446, 0.98, 0.6097], ["Si", 0.8832, 0.1528, 0.6408], ["O", 0.9391, 0.7475, 0.9689], ["O", 0.8996, 0.7483, 0.6873], ["O", 0.2819, 0.8039, 0.4549], ["Si", 0.6548, 0.1883, 0.5792], ["Si", 0.9654, 0.7808, 0.7294], ["Al", 0.2773, 0.2277, 0.8539], ["O", 0.6237, 0.559, 0.5099], ["O", 0.3645, 0.1597, 0.4579], ["O", 0.4358, 0.1118, 0.6686], ["O", 0.5192, 0.5278, 0.4431], ["O", 0.1842, 0.1595, 0.7514], ["O", 0.5511, 0.71, 0.9595], ["O", 0.9609, 0.8949, 0.8369], ["O", 0.855, 0.2375, 0.6815], ["Si", 0.4802, 0.7204, 0.7854], ["Al", 0.0056, 0.4406, 0.495], ["Al", 0.7999, 0.3073, 0.5008], ["O", 0.0766, 0.6633, 0.8165], ["Si", 0.535, 0.0061, 0.6841], ["O", 0.8827, 0.7976, 0.7673], ["O", 0.6247, 0.1566, 0.7931], ["O", 0.3842, 0.9278, 0.5202], ["O", 0.1181, 0.2584, 0.966], ["Al", 0.538, 0.4212, 0.6304], ["O", 0.5668, 0.6224, 0.8089], ["O", 0.7673, 0.6687, 0.6138], ["O", 0.731, 0.9595, 0.8064], ["O", 0.3277, 0.4209, 0.5615], ["O", 0.4718, 0.9449, 0.4464], ["O", 0.6972, 0.4485, 0.8435], ["O", 0.0738, 0.0776, 0.8793], ["Si", 0.251, 0.3127, 0.9477], ["O", 0.7608, 0.7615, 0.92], ["O", 0.1578, 0.2675, 0.8218], ["O", 0.8253, 0.2633, 0.8293], ["O", 0.1299, 0.6294, 0.9908], ["O", 0.3816, 0.2622, 0.967], ["O", 0.6088, 0.0422, 0.7235], ["O", 0.2514, 0.1915, 0.6234], ["Al", 0.3709, 0.2838, 0.591], ["O", 0.9014, 0.4569, 0.6968], ["Al", 0.7131, 0.1264, 0.9074], ["O", 0.8277, 0.0643, 0.8717], ["O", 0.0458, 0.6486, 0.7327], ["O", 0.458, 0.0178, 0.8045], ["Si", 0.9104, 0.7681, 0.9222], ["O", 0.8436, 0.4741, 0.5082], ["O", 0.5977, 0.6889, 0.6725], ["O", 0.0523, 0.9051, 0.7212], ["O", 0.9734, 0.0511, 0.4549], ["O", 0.5524, 0.5599, 0.6052], ["O", 0.5436, 0.2791, 0.5955], ["O", 0.749, 0.292, 0.4524], ["Al", 0.8229, 0.8284, 0.8134], ["O", 0.424, 0.6638, 0.744], ["Si", 0.5115, 0.1476, 0.8262], ["Si", 0.1325, 0.2806, 0.775], ["O", 0.7888, 0.6784, 0.8356], ["Si", 0.763, 0.6074, 0.5022], ["O", 0.7903, 0.8929, 0.5866], ["O", 0.9539, 0.9088, 0.9162], ["O", 0.6181, 0.119, 0.4197], ["O", 0.3927, 0.7876, 0.8166], ["O", 0.7437, 0.3607, 0.7503], ["Si", 0.4981, 0.5957, 0.4861], ["O", 0.743, 0.026, 0.9465], ["O", 0.7478, 0.282, 0.9056], ["O", 0.1511, 0.1111, 0.5055], ["Al", 0.9441, 0.5861, 0.8483], ["O", 0.7123, 0.2377, 0.5377], ["O", 0.4484, 0.8871, 0.6903], ["O", 0.8056, 0.7062, 0.535], ["O", 0.2579, 0.4581, 0.9597], ["O", 0.7274, 0.5435, 0.9554], ["O", 0.3629, 0.5586, 0.501], ["O", 0.9809, 0.2741, 0.7594], ["O", 0.1413, 0.3951, 0.6059], ["Si", 0.3089, 0.065, 0.6478], ["Al", 0.2945, 0.1821, 0.505], ["Si", 0.4047, 0.8567, 0.4784], ["O", 0.9882, 0.7315, 0.5826], ["O", 0.9093, 0.4529, 0.8771], ["Si", 0.2649, 0.4594, 0.5184], ["O", 0.2281, 0.0062, 0.948], ["O", 0.776, 0.6786, 0.4581], ["O", 0.5948, 0.1459, 0.9839], ["Si", 0.0585, 0.1627, 0.4725], ["O", 0.0615, 0.5954, 0.6448], ["O", 0.1109, 0.2911, 0.6798], ["O", 0.9969, 0.211, 0.6148], ["Al", 0.2054, 0.9996, 0.8964], ["Si", 0.6188, 0.6766, 0.6247], ["O", 0.1333, 0.6349, 0.4219], ["Al", 0.7425, 0.1142, 0.8279], ["O", 0.1958, 0.9195, 0.7887], ["Si", 0.9571, 0.9931, 0.8769], ["Al", 0.1717, 0.0047, 0.7428], ["O", 0.4204, 0.2588, 0.8311]]}, "structure_after_r2scan": {"lattice_angstrom": [[10.88, 0.0, 0.0], [0.0, 10.88, 0.0], [0.0, 0.0, 33.051]], "sites_fractional": [["Si", 0.9488, 0.968, 0.4152], ["Si", 0.2918, 0.2276, 0.424], ["Si", 0.0382, 0.5322, 0.4078], ["Si", 0.2327, 0.7449, 0.4133], ["Si", 0.5231, 0.0132, 0.4074], ["Si", 0.7143, 0.2302, 0.4113], ["Si", 0.454, 0.4659, 0.4055], ["Si", 0.8028, 0.7689, 0.4188], ["Si", 0.1168, 0.3912, 0.3625], ["Si", 0.3717, 0.1184, 0.3682], ["Si", 0.1151, 0.8827, 0.3749], ["Si", 0.3712, 0.6338, 0.3708], ["Si", 0.6148, 0.3722, 0.3695], ["Si", 0.8644, 0.1217, 0.3727], ["Si", 0.6402, 0.8629, 0.3741], ["Si", 0.8816, 0.6298, 0.3699], ["Si", 0.9961, 0.2433, 0.3306], ["Si", 0.243, 0.9959, 0.3298], ["Si", 0.0035, 0.7549, 0.3292], ["Si", 0.2564, 0.5065, 0.3273], ["Si", 0.4961, 0.2464, 0.3279], ["Si", 0.7487, 0.9962, 0.3293], ["Si", 0.5053, 0.7511, 0.3306], ["Si", 0.7485, 0.5, 0.3309], ["Si", 0.125, 0.125, 0.288], ["Si", 0.375, 0.375, 0.288], ["Si", 0.125, 0.625, 0.288], ["Si", 0.375, 0.875, 0.288], ["Si", 0.625, 0.125, 0.288], ["Si", 0.875, 0.375, 0.288], ["Si", 0.625, 0.625, 0.288], ["Si", 0.875, 0.875, 0.288], ["Si", 0.0, 0.0, 0.2469], ["Si", 0.25, 0.25, 0.2469], ["Si", 0.0, 0.5, 0.2469], ["Si", 0.25, 0.75, 0.2469], ["Si", 0.5, 0.0, 0.2469], ["Si", 0.75, 0.25, 0.2469], ["Si", 0.5, 0.5, 0.2469], ["Si", 0.75, 0.75, 0.2469], ["Si", 0.125, 0.375, 0.2057], ["Si", 0.375, 0.125, 0.2057], ["Si", 0.125, 0.875, 0.2057], ["Si", 0.375, 0.625, 0.2057], ["Si", 0.625, 0.375, 0.2057], ["Si", 0.875, 0.125, 0.2057], ["Si", 0.625, 0.875, 0.2057], ["Si", 0.875, 0.625, 0.2057], ["Si", 0.0, 0.25, 0.1646], ["Si", 0.25, 0.0, 0.1646], ["Si", 0.0, 0.75, 0.1646], ["Si", 0.25, 0.5, 0.1646], ["Si", 0.5, 0.25, 0.1646], ["Si", 0.75, 0.0, 0.1646], ["Si", 0.5, 0.75, 0.1646], ["Si", 0.75, 0.5, 0.1646], ["Si", 0.125, 0.125, 0.1234], ["Si", 0.375, 0.375, 0.1234], ["Si", 0.125, 0.625, 0.1234], ["Si", 0.375, 0.875, 0.1234], ["Si", 0.625, 0.125, 0.1234], ["Si", 0.875, 0.375, 0.1234], ["Si", 0.625, 0.625, 0.1234], ["Si", 0.875, 0.875, 0.1234], ["Si", 0.9974, 0.0043, 0.0794], ["Si", 0.2504, 0.2461, 0.0834], ["Si", 0.9981, 0.5003, 0.0866], ["Si", 0.2516, 0.751, 0.0823], ["Si", 0.5015, 0.9967, 0.0829], ["Si", 0.7504, 0.2517, 0.0797], ["Si", 0.5044, 0.4992, 0.0814], ["Si", 0.7485, 0.753, 0.0813], ["Si", 0.1292, 0.3844, 0.0478], ["Si", 0.3632, 0.1089, 0.0434], ["Si", 0.1273, 0.8766, 0.0402], ["Si", 0.3821, 0.6272, 0.0415], ["Si", 0.6218, 0.3758, 0.0368], ["Si", 0.8798, 0.1351, 0.0344], ["Si", 0.6315, 0.8854, 0.0383], ["Si", 0.8713, 0.6142, 0.0452], ["Si", 0.0073, 0.2892, 0.0005], ["Si", 0.2742, 0.9656, 0.9952], ["Si", 0.0216, 0.7168, 0.0099], ["Si", 0.2304, 0.523, 0.005], ["Si", 0.4851, 0.2319, 0.0047], ["Si", 0.7124, 0.0485, 0.9954], ["Si", 0.4896, 0.7695, 0.0015], ["Si", 0.7829, 0.4756, 0.9979], ["O", 0.6452, 0.9779, 0.6507], ["Al", 0.5161, 0.7543, 0.7132], ["Al", 0.0821, 0.5513, 0.7784], ["O", 0.6124, 0.1177, 0.867], ["Al", 0.4191, 0.0065, 0.5642], ["Si", 0.6637, 0.6585, 0.934], ["Al", 0.2698, 0.4927, 0.6088], ["O", 0.1329, 0.8305, 0.638], ["O", 0.5806, 0.8221, 0.7632], ["O", 0.3798, 0.1625, 0.5524], ["O", 0.8966, 0.383, 0.9844], ["O", 0.3195, 0.0653, 0.8645], ["Si", 0.8475, 0.7455, 0.5831], ["O", 0.5783, 0.7997, 0.6022], ["O", 0.9708, 0.2724, 0.4959], ["O", 0.3839, 0.3978, 0.6337], ["Al", 0.0708, 0.938, 0.6682], ["Al", 0.9869, 0.3116, 0.7085], ["Si", 0.6598, 0.9235, 0.6059], ["O", 0.5947, 0.0377, 0.5761], ["O", 0.3837, 0.8653, 0.9866], ["Si", 0.6683, 0.5938, 0.8461], ["Al", 0.1179, 0.8194, 0.8284], ["Si", 0.1101, 0.7007, 0.6166], ["O", 0.6477, 0.3898, 0.6682], ["O", 0.6096, 0.6194, 0.8902], ["Al", 0.7592, 0.3656, 0.7012], ["Al", 0.3342, 0.9324, 0.8293], ["Al", 0.6048, 0.9873, 0.7743], ["Si", 0.1272, 0.2728, 0.6342], ["O", 0.1407, 0.2198, 0.435], ["O", 0.2739, 0.3374, 0.4945], ["O", 0.1667, 0.4216, 0.7634], ["O", 0.7691, 0.1575, 0.6134], ["O", 0.944, 0.4948, 0.8007], ["O", 0.9853, 0.4661, 0.4465], ["Al", 0.9704, 0.5961, 0.687], ["O", 0.1286, 0.5041, 0.5218], ["O", 0.5034, 0.7403, 0.4818], ["O", 0.9377, 0.0171, 0.6575], ["O", 0.2128, 0.0211, 0.6825], ["O", 0.2166, 0.8646, 0.867], ["Al", 0.8653, 0.3583, 0.7871], ["Si", 0.807, 0.3634, 0.8704], ["O", 0.9788, 0.6862, 0.8914], ["O", 0.2346, 0.6431, 0.5974], ["O", 0.3392, 0.3699, 0.4147], ["O", 0.2583, 0.2888, 0.903], ["O", 0.3536, 0.9788, 0.6108], ["Si", 0.8897, 0.1482, 0.6427], ["O", 0.9427, 0.7495, 0.9707], ["O", 0.904, 0.7443, 0.6907], ["O", 0.2836, 0.8041, 0.4559], ["Si", 0.6622, 0.1839, 0.5806], ["Si", 0.9751, 0.779, 0.7314], ["Al", 0.2832, 0.2268, 0.8563], ["O", 0.6261, 0.5615, 0.5123], ["O", 0.3662, 0.156, 0.4589], ["O", 0.4433, 0.1107, 0.6699], ["O", 0.514, 0.515, 0.4473], ["O", 0.193, 0.1568, 0.7536], ["O", 0.5521, 0.709, 0.9613], ["O", 0.9687, 0.8957, 0.8389], ["O", 0.8609, 0.2337, 0.6832], ["Si", 0.4872, 0.7216, 0.7879], ["Al", 0.0077, 0.4396, 0.4964], ["Al", 0.8032, 0.3059, 0.5016], ["O", 0.0861, 0.6624, 0.819], ["Si", 0.5413, 0.0047, 0.6858], ["O", 0.8977, 0.7985, 0.7704], ["O", 0.6309, 0.1574, 0.7948], ["O", 0.3912, 0.9216, 0.5214], ["O", 0.1192, 0.2586, 0.9678], ["Al", 0.5444, 0.4162, 0.6322], ["O", 0.5737, 0.6213, 0.8105], ["O", 0.7732, 0.6661, 0.6169], ["O", 0.7387, 0.9607, 0.8077], ["O", 0.3281, 0.4145, 0.5638], ["O", 0.4756, 0.9449, 0.4474], ["O", 0.7064, 0.4503, 0.846], ["O", 0.0805, 0.0773, 0.882], ["Si", 0.253, 0.3124, 0.9498], ["O", 0.7629, 0.7636, 0.9229], ["O", 0.1629, 0.2631, 0.824], ["O", 0.8332, 0.2645, 0.8307], ["O", 0.1305, 0.6277, 0.9934], ["O", 0.3833, 0.2617, 0.9695], ["O", 0.6142, 0.0424, 0.7253], ["O", 0.2579, 0.1893, 0.6247], ["Al", 0.3786, 0.2801, 0.592], ["O", 0.9088, 0.4532, 0.6986], ["Al", 0.72, 0.1273, 0.9087], ["O", 0.8345, 0.0656, 0.873], ["O", 0.0544, 0.6462, 0.7349], ["O", 0.465, 0.0182, 0.8066], ["Si", 0.9125, 0.7695, 0.9242], ["O", 0.8454, 0.4727, 0.5097], ["O", 0.6013, 0.687, 0.6751], ["O", 0.0637, 0.9013, 0.7224], ["O", 0.9783, 0.0484, 0.4572], ["O", 0.5591, 0.5561, 0.6081], ["O", 0.551, 0.2741, 0.5976], ["O", 0.751, 0.2905, 0.4538], ["Al", 0.8305, 0.8298, 0.8151], ["O", 0.4275, 0.6667, 0.7469], ["Si", 0.5179, 0.1488, 0.8279], ["Si", 0.1419, 0.2786, 0.777], ["O", 0.7948, 0.6804, 0.8373], ["Si", 0.7659, 0.6067, 0.5038], ["O", 0.7961, 0.8889, 0.5891], ["O", 0.9562, 0.9102, 0.918], ["O", 0.6181, 0.1197, 0.422], ["O", 0.4033, 0.7889, 0.8202], ["O", 0.7535, 0.3575, 0.752], ["Si", 0.4997, 0.5943, 0.4882], ["O", 0.746, 0.0285, 0.9483], ["O", 0.7563, 0.2827, 0.9072], ["O", 0.1555, 0.1169, 0.508], ["Al", 0.9523, 0.5863, 0.8502], ["O", 0.7199, 0.2347, 0.5396], ["O", 0.4532, 0.8875, 0.6933], ["O", 0.8107, 0.7014, 0.5377], ["O", 0.2603, 0.4575, 0.962], ["O", 0.7299, 0.5442, 0.9573], ["O", 0.3675, 0.5645, 0.5074], ["O", 0.9906, 0.2735, 0.7612], ["O", 0.1439, 0.3952, 0.6101], ["Si", 0.3171, 0.0635, 0.6487], ["Al", 0.3007, 0.1836, 0.5059], ["Si", 0.4085, 0.8545, 0.4783], ["O", 0.9933, 0.7275, 0.5858], ["O", 0.9201, 0.4519, 0.8785], ["Si", 0.27, 0.4592, 0.5204], ["O", 0.2316, 0.0062, 0.9505], ["O", 0.7793, 0.6809, 0.4604], ["O", 0.5954, 0.1435, 0.9872], ["Si", 0.062, 0.1622, 0.4741], ["O", 0.0701, 0.5957, 0.6484], ["O", 0.1175, 0.2833, 0.6823], ["O", 0.0043, 0.2057, 0.6171], ["Al", 0.212, 0.9988, 0.8988], ["Si", 0.6243, 0.6736, 0.6273], ["O", 0.136, 0.6345, 0.4246], ["Al", 0.7499, 0.1157, 0.8291], ["O", 0.2041, 0.9187, 0.7905], ["Si", 0.9635, 0.9937, 0.8787], ["Al", 0.1818, 0.0023, 0.744], ["O", 0.4254, 0.2587, 0.833]]}, "definitions": "The barrier for holes is the channel's valence edge less the insulator's, and that for electrons is the insulator's conduction edge less the channel's. By our own rule, the glass's valence edge passes over one filled level for every 20 anions, which in oxides usually puts it 0.2 to 0.7 eV under the highest, and with nitrogen can put it further. Its conduction edge passes over up to as many empty levels that are spread over fewer than ten atoms.", "run_times": ["r²SCAN and HSE06 on the channel's crystal in our DFT code (8 atoms): 26 s on 16 vCPUs (Intel Xeon).", "melt, quench and vibrations of the glass with PET-MAD, 6 runs (121 atoms): 1,973 to 2,787 s each on 4 vCPUs (AMD EPYC).", "r²SCAN relaxation of the glass in our DFT code, 6 runs (121 atoms): 88 to 274 s each on 16 vCPUs (AMD EPYC).", "levels of the glass in our DFT code, once with HSE06 and twice with dielectric-dependent PBE0, 6 runs (121 atoms): 221 to 248 s each on 16 vCPUs (AMD EPYC).", "melt and quench of the insulator on the channel with PET-MAD, 10 runs (236 atoms): 491 to 3,204 s each on 16 vCPUs (AMD EPYC, Intel Xeon).", "r²SCAN relaxation of the stack in our DFT code, 10 runs (236 atoms): 77 to 493 s each on 16 vCPUs (AMD EPYC, Intel Xeon)."]}